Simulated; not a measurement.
{"formula": "Sr3Al2Bi4", "space_group": "C2/c", "property": "effective masses", "method": {"name": "r²SCAN+rVV10 without spin–orbit coupling or phonons, as the bare bands' conductivity masses, averaged over each edge's carriers at 300 K", "program": "The DFT code and BoltzTraP2 26.3.1", "known_error": "In our tests on two lead chalcogenides, of whose gaps spin–orbit coupling takes much, masses without it were about four times the measured ones or more."}, "notes": ["A carrier's mass is the harmonic mean over directions.", "The distance to the next band is the least at one k-point, among the states within 0.1 eV of the edge.", "Coordinates of k are in the reciprocal axes of the conventional cell.", "The remaining notes are on the crystal's structure and ground state.", "The ground state's two gaps alone don't show whether spin–orbit coupling has inverted the bands.", "Without spin–orbit coupling, the gap in r²SCAN+rVV10 of a compound of Pb, Bi or Po can be far wider than the real one, as it is in PbTe and Bi₂Te₃.", "With spin–orbit coupling a gap in r²SCAN+rVV10 is usually too narrow, unless the bands are inverted, so it needn't be nearer the real one than the gap without."], "caution": "Some of these results are doubtful; see the notes after them.", "values": {"electron_mass_mₑ": 0.32, "electron_masses_by_direction_mₑ": {"along b": 0.22, "at 2° from c": 0.31, "at 2° from the normal to the bc plane": 0.67}, "electron_density_of_states_mass_mₑ": 0.53, "effective_density_of_conduction_states_at_300_K_per_cm3": 9.8e+18, "conduction_bottom_at": "near k = (0.37, 0, −0.03)", "distance_to_the_next_conduction_band_eV": 0.14, "hole_mass_mₑ": 0.19, "hole_masses_by_direction_mₑ": {"at 14° from the normal to the ab plane": 0.085, "across that direction": 0.47}, "hole_density_of_states_mass_mₑ": 0.24, "effective_density_of_valence_states_at_300_K_per_cm3": 3e+18, "valence_top_at": "Γ", "distance_to_the_next_valence_band_eV": 0.53}, "structure": {"cell": {"a": 14.705, "b": 11.455, "c": 7.319, "beta": 91.61}, "sites": [["Sr", "4e", 0, 0.1002, 0.25], ["Sr", "8f", 0.1235, 0.375, 0.9766], ["Al", "8f", 0.2059, 0.1229, 0.5804], ["Bi", "8f", 0.1111, 0.3278, 0.4783], ["Bi", "8f", 0.1542, 0.0889, 0.9329]], "relaxed_in": "r²SCAN+rVV10", "starting_structure": "a calculated one from the Alexandria database"}, "ground_state": {"method": "r²SCAN+rVV10", "program": "dft", "energy_above_hull_meV_per_atom": 13, "magnetic_order": "none"}, "notes_on_the_results": {"notes": ["Spin–orbit coupling, which is left out, takes much of HSE06's gap, so the real masses may be far from these, and even several times lighter.", "HSE06 puts the conduction bottom at Γ, so the electrons' masses may differ from these.", "Spin–orbit coupling may invert these bands, which would make these masses false."]}, "run_times": {"this_property": ["r²SCAN+rVV10 single point with band energies, 7 runs (18 atoms, 48 k-points): from 10 s (bands at 1 k-point) to 46 s (bands at 320 k-points) on 16 vCPUs (AMD EPYC), summing to 3.7 min.", "BoltzTraP2, band interpolation and Boltzmann transport (18 atoms, 5 bands, 706 irreducible k-points): 19 s on 4 vCPUs (AMD EPYC).", "Together these used 60 vCPU-minutes."]}}